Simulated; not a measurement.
{"fragment": "MoO2Cl2", "formula": "MoO2Cl2", "covered_by": "H*, 9 in the cell, or 7.3 a nm²", "face": "tetragonal MoSi₂(112)", "about": "Part of a network of reactions for the thermal atomic layer deposition of MoSi2 on itself. The slab was cut from the crystal at rev-vdW-DF2's lattice (a = 3.215, c = 7.867 Å), and is 8.3 Å thick, with its lowest 57% of atoms held and Si outermost. In rev-vdW-DF2 it had the lowest surface energy of 19 endings of 9 low-index faces that aren't polar, each in its smallest cell, at chemical potentials midway between those of the film's equilibria with its two neighbouring solids. In rev-vdW-DF2's tests of this slab with Cl, CO and an adatom, a finer k-mesh than the energies' moved an energy of adsorption by up to 0.02 eV (1.8%), a wider cell (where the site was the same) by 0.03 eV (2.3%), and more held layers by 0.09 eV (7.4%), where the percentages are of those energies' mean size. Its outer atoms shift off their symmetric places, in patterns that lie within 0.02 eV a cell of one another. The film is taken to be this form of the crystal, though it may grow in another, or be amorphous.", "method": "Plane-wave PAW DFT in our DFT code. rev-vdW-DF2 made the structures and vibrations, from starts that learned potentials proposed, and r²SCAN+rVV10, optB88-vdW and RPBE are single points on those structures. optB88-vdW is close kin to rev-vdW-DF2, so their agreement shows little. RPBE has no dispersion, so it binds large fragments too weakly, to the slab and to each other. A star marks what is adsorbed. Energies are electronic, with no zero-point energy unless they say so. PET-MAD ran with D3 dispersion. The slab is Mo24Si60, with its lowest 48 atoms held, in a cell of 1.24 nm² by 27.5 Å, with a dipole correction. Its k-mesh is 2×2 shifted for structures and 3×3 for energies, which are extrapolated from a Gaussian smearing of 0.2 eV. Each energy had a search for lower electronic states. rev-vdW-DF2's also tested for a magnet, and the other methods have spin only where it found one. In a bond or a structure the slab's atoms are marked (s) and the layer's (l), and z is from the slab's highest atom under the layer alone. Atoms count as bonded within 1.22 times the sum of their covalent radii plus 0.1 Å, and hollows of different stacking aren't told apart. Wavenumbers are with the slab held still, so by the reduced mass the stretch of a bond to one of its atoms is too low, by up to about half where that atom is much the lighter. The layer is held still too, so the stretch of a heavy atom's bond to one of its light atoms can be several times too low. The layer's copies are spectators, and whatever the equation names is added to them. Every structure has that same count, which stay whole on the slab but are arranged anew, and its energy is taken against the layer alone, as its own search arranged it, which needn't be the lowest way. What is added can squeeze the spectators into the rest of a small cell, which can cost more than on a wide face at this coverage. Only a metal atom that is added, bare or in a complex, may bond to spectators, and not if one of its ligands is their like. Any other bond to one counts as another species, and so as another step. Whether such a layer would form, or last at a process's temperature, isn't tested here.", "the_layer_alone_in_rev-vdW-DF2": {"copies_by_their_bonds": {"H to 1 Si": 6, "H to 1 Mo and 1 Si": 3}}, "known_errors": ["Against 9 binding energies of H, O and small molecules on Ru, Rh and Ir, derived from measurements, the mean absolute error was 0.33 eV (29% of the mean size) in rev-vdW-DF2, 0.49 (43%) in r²SCAN+rVV10, 0.33 (29%) in optB88-vdW and 0.29 (25%) in RPBE. In rev-vdW-DF2, all of them were too strong. RPBE's error is mostly that of NH₃ and two alkanes, which it binds too weakly or not at all. In rev-vdW-DF2, 7 differences between them of over 0.2 eV (0.61 on average) were 25% off, and 100% had the right sign. So rev-vdW-DF2 missed our pass mark (0.2 eV and 25%, with differences under 50% off and 85% right in sign). Trends between faces are barely tested. No measured case had a halogen, a precursor or a large ligand, or was on Mo or a compound.", "In all 26 whole reactions that were checked against tabulated enthalpies (of metal halides, carbonyls and RuO₄), all four methods put the way from the gaseous precursor to the film too far uphill, by a mean 1.6 to 1.9 eV a molecule (47% to 57% of the mean size). Their spread doesn't show this error, and how it's shared among the steps is unknown.", "That check is of clean faces. Among spectators only two values were checked, water's binding among O on Ru and CO's barrier to burning among O on Rh (with 0.44 of a layer, against the measured 0.5), and the mean absolute error was 0.18 eV (20% of the mean size) in rev-vdW-DF2, 0.33 (37%) in r²SCAN+rVV10, 0.18 (21%) in optB88-vdW and 0.27 (30%) in RPBE. These are too few for a pass.", "A lower arrangement may exist. A fragment that is no step's reactant has seldom had such a start.", "Of 161 random states and tops on covered faces, a search twice as long from another seed found one lower by over 0.1 eV for 29 (18%), by 1.12 eV at most, and only a higher one for 25. It found one for 1 of the 2 that had none.", "In 14 random cases with no spin in the narrower cells, VASP's r²SCAN+rVV10 gave the saddles' heights over their two ends within 0.008 eV of this program's on average (1.0% of their mean size), and 0.04 eV at worst."], "search": "The learned potential PET-MAD relaxed 56 starts, and then 32 changes to the lowest. The starts brought the free molecule down onto the layer or into a hole in it, or took its poses from the clean face, so a lower form may lie behind a barrier. Some were set aside, as it broke up (10 starts). Another learned potential relaxed the lowest again. DFT relaxed 7 of the proposed structures. The given state is from one that was taken from the path of a step.", "reaction": "MoO2Cl2(g) → MoO2Cl2*", "its_energy_eV": {"covered": {"rev-vdW-DF2": -2.93, "r²SCAN+rVV10": -3.47, "optB88-vdW": -2.96, "RPBE": -0.98, "range": "2.49 eV, 96% of their mean size (0.54 eV without RPBE)", "signs": "agree"}, "clean": {"rev-vdW-DF2": -2.96, "r²SCAN+rVV10": -3.25, "optB88-vdW": -3.02, "RPBE": -1.4}}, "rise_from_the_clean_face_eV": {"rev-vdW-DF2": 0.03, "r²SCAN+rVV10": -0.22, "optB88-vdW": 0.06, "RPBE": 0.41, "range": "0.63 eV, 350% of their mean size (0.28 eV without RPBE)", "signs": "differ"}, "entrance": "PET-MAD pressed the molecule through the layer onto the slab and lifted it off in several ways, and DFT relaxed only the highest point of the lowest one or two, with the height of its centre held and springs that keep its bonds from stretching far, which can raise it. A point whose layer then moved by over 0.8 Å is passed over, so the easiest way in may be lower. It lay 1.7 Å from the slab, and at -0.50 eV against the free molecule in rev-vdW-DF2. So no clear barrier over the gas was seen, but the potential may hide one further in. The layer moved by up to 0.6 Å in that relaxation, so a point further in may lie higher.", "in_rev-vdW-DF2": {"bonded": "Mo to 2 Mo and 5 Si; Cl to 1 Si; O to 1 Mo and 1 Si; O to 2 Si", "bonded_on_the_clean_face": "Mo to 1 Mo and 3 Si; O to 1 Si (×2)", "bonds_to_the_slab_Å": {"Mo1–Si(s)": [2.55, 2.56, 2.56, 2.79, 2.96], "Mo1–Mo(s)": [3.18, 3.19], "Cl2–Si(s)": [2.21], "O4–Si(s)": [1.74], "O4–Mo(s)": [2.19], "O5–Si(s)": [1.76, 1.79]}, "own_bonds_Å": {"Mo1–Cl2": 2.64, "Mo1–Cl3": 2.37, "Mo1–O4": 2.04, "Mo1–O5": 2.12}, "bader_charge_e": -2.85, "bader_charges_e": {"Mo1": 1.12, "Cl2": -0.63, "Cl3": -0.52, "O4": -1.3, "O5": -1.52}, "work_function_eV": {"the_layer_alone": 4.85, "with_it": 5.15}, "to_the_nearest_spectators_Å": ["O4–H(l) 2.56", "Cl3–H(l) 2.91", "Cl3–H(l) 3.14"], "structure_Å": "Mo1 0.00 0.00 0.65; Cl2 -2.01 0.94 2.07; Cl3 1.27 1.28 2.18; O4 1.28 -1.58 0.45; O5 -1.08 -1.78 1.06; Si(s) -0.06 -0.13 -1.90; Mo(s) 2.39 -0.84 -1.28; Mo(s) -0.78 2.33 -1.36; Si(s) 1.54 1.55 -0.67; Si(s) -1.77 -1.78 -0.56; Si(s) 0.21 -2.95 0.64; Si(s) -2.32 0.77 -0.11; H(l) 0.59 -3.53 1.97; H(l) 2.57 2.55 -0.09; H(l) 0.50 4.25 1.50"}, "doubts": ["Some of these results are doubtful; see the notes after them."], "notes_on_the_results": {"doubts": ["MoO2Cl2*, with the layer, moves an atom of the slab by about 1.29 Å, so it doesn't simply lie on the face as that was cut.", "In rev-vdW-DF2 1 of 7 starts of MoO2Cl2* didn't stay as they were. The lowest of those became MoO2Cl* + Cl*, 0.62 eV above the given state, which may be short-lived.", "On PET-MAD 10 of 56 starts of MoO2Cl2* broke up, so it may split where it reaches the slab, as most of those starts put it in a ready hole in the layer. Its state is only the lowest that stayed whole.", "In rev-vdW-DF2 1 of 5 starts of MoO2Cl2* on the clean face didn't stay as they were. The lowest of those became MoOCl2* + O*, 0.07 eV below the given state, which may be short-lived."]}, "run_times": ["a search for a fragment's layers with the learned potential PET-MAD (113 atoms): 2,880 s on 16 vCPUs (AMD EPYC).", "anneals by molecular dynamics, and relaxations with a learned potential, and not DFT (93 atoms): 134 s on one shared H100.", "relaxations with a learned potential, and not DFT, 2 runs (93 to 98 atoms): 2 to 3 s each on one shared H100.", "rev-vdW-DF2 relaxation of a slab in our DFT code, 12 runs (93 to 98 atoms): 46 to 977 s each on 16 vCPUs (AMD EPYC, Intel Xeon).", "rev-vdW-DF2 single point on a slab in our DFT code, with a search for lower electronic states, 5 runs (93 to 98 atoms): 30 to 443 s each on 16 vCPUs (AMD EPYC, Intel Xeon).", "a search for a fragment's poses with the learned potential PET-MAD (89 atoms): 1,492 s on 16 vCPUs (AMD EPYC).", "a search for a fragment's poses among spectators with the learned potential PET-MAD (98 atoms): 981 s on 16 vCPUs (Intel Xeon).", "r²SCAN+rVV10 single point on a slab in our DFT code, with a search for lower electronic states, 3 runs (93 to 98 atoms): 132 to 320 s each on 16 vCPUs (AMD EPYC, Intel Xeon).", "optB88-vdW single point on a slab in our DFT code, with a search for lower electronic states, 3 runs (93 to 98 atoms): 54 to 105 s each on 16 vCPUs (AMD EPYC, Intel Xeon).", "RPBE single point on a slab in our DFT code, with a search for lower electronic states, 3 runs (93 to 98 atoms): 46 to 74 s each on 16 vCPUs (AMD EPYC, Intel Xeon).", "rev-vdW-DF2 force constants of an adsorbate by finite differences in our DFT code (98 atoms): 1,265 s on 16 vCPUs (Intel Xeon).", "rev-vdW-DF2 relaxation with a molecule's height held in our DFT code, with the learned potential PET-MAD choosing the steps, 2 runs (98 atoms): 316 to 627 s each on 16 vCPUs (Intel Xeon)."]}